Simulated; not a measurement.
{"material": "amorphous Hf₈₉La₁₁ oxynitride with 5% N", "family": "amorphous high-κ oxides", "design": {"base": "Hf", "second": "La", "second_percent": 11, "third": null, "third_percent": 0, "fourth": null, "fourth_percent": 0, "nitrogen": 5}, "nominal_atomic_percent": {"Hf": 30.72, "La": 3.8, "N": 3.27, "O": 62.21}, "method": "One cell of this glass, which learned potentials quenched from the melt and DFT then relaxed. One cell's values scatter about the glass's. Springs kept the hot anions from pairing. So fast a quench leaves more disorder than a real glass has, and the composition may really crystallise or unmix. VASP then calculated the cells in r²SCAN+rVV10 at one k-point, without spin. A learned potential proposes how the ions follow a strain or a field, and directions in which it slides are pinned. That can leave one cell's modulus a fifth too high. The moduli are Voigt's averages, an upper bound. Neighbours are counted within 1.32 times the cation's usual distance to its three nearest anions, and their means are over the cations. The mean bond length averages each kind of bond's median. The formation energy is from the elements' crystals and molecules, with no correction. The electrons' responses are plain r²SCAN's. The spectrum is of independent electrons on a finer mesh, with the empty bands raised by HSE06's shift. Tauc's line is fitted where α is 30,000 to 200,000 per cm, and no gap is given where it ends well below the cells' lowest transitions. The index is at 633 nm, from ε∞ in a finite field, with that spectrum's dispersion.", "check_against_measurements": {"summary": "Against measurements on dense films and bulk glasses of oxides and oxynitrides, this method's mean error, and its root-mean-square error in a change, were: density 1% low and 5% (45 cases); Young's modulus 18% low and 21% (29 cases); index 1% high and 3% (34 cases); dielectric constant κ 3% low and 37% (76 cases); Tauc gap 13% low and 23% (31 cases, and 1 with no value). Over amorphous materials of all sorts, they were 1% high and 2% for 50 bond lengths, and 1% high and 13% for 53 coordination numbers. No formation energy or thermal conductivity was compared.", "properties": {"density": {"bar": "met", "least_change_taken_as_resolved": "12%"}, "Young's modulus": {"bar": "missed, with an error in a change of 21% (23% among films), against a bar of 11% and 64% for predicting no change", "least_change_taken_as_resolved": "26%"}, "refractive index": {"bar": "missed, with an error in a change of 4.1% among films, against a bar of 3.5% and 19% for predicting no change", "least_change_taken_as_resolved": "7%"}, "dielectric constant κ": {"bar": "missed, with an error in a change of 37% (45% among films), against a bar of 15% and 90% for predicting no change", "least_change_taken_as_resolved": "57%"}, "Tauc gap": {"bar": "missed, with an error in a change of 23%, against a bar of 9% and 39% for predicting no change", "least_change_taken_as_resolved": "26%"}, "mean bond length": {"bar": "missed, with an error in a change of 2.7% among films, against a bar of 2% and 22% for predicting no change", "least_change_taken_as_resolved": "4%"}, "mean coordination number": {"bar": "missed, with an error in a change of 13% (15% among films), against a bar of 10% and 69% for predicting no change", "least_change_taken_as_resolved": "17%"}}}, "atoms_in_the_cell": {"Hf": 31, "La": 3, "N": 3, "O": 62}, "density_g_per_cm3": 9.38, "youngs_modulus_gpa": 155.22, "mean_coordination": 6.529, "mean_bond_length_angstrom": 2.15, "formation_energy_ev_per_atom": -3.66, "bulk_modulus_gpa": 126.572, "shear_modulus_gpa": 59.902, "failures": [], "structure_from_the_learned_potential": {"cubic_cell_side_angstrom": 10.75, "positions_angstrom": {"Hf": [[5.264, 3.648, 9.248], [2.395, 1.055, 10.257], [2.999, 7.223, 4.957], [9.193, 0.42, 5.063], [0.499, 8.853, 10.724], [2.185, 3.137, 2.339], [0.357, 1.413, 7.522], [5.69, 9.938, 5.791], [2.463, 4.476, 7.111], [10.299, 3.743, 4.97], [5.24, 6.598, 1.854], [8.443, 5.83, 2.328], [7.952, 5.165, 7.6], [2.221, 10.747, 4.874], [0.837, 6.228, 1.989], [0.018, 6.382, 7.772], [8.713, 8.878, 7.557], [5.359, 2.146, 1.79], [7.905, 1.676, 7.721], [10.687, 8.249, 4.752], [7.487, 7.478, 4.651], [5.735, 9.738, 9.706], [8.135, 7.584, 10.491], [6.94, 9.792, 2.368], [3.648, 9.978, 1.82], [8.369, 2.523, 2.536], [8.583, 0.276, 10.622], [0.205, 0.579, 2.185], [4.203, 1.468, 7.217], [5.348, 6.982, 7.466], [2.611, 6.076, 10.035]], "La": [[5.312, 4.333, 4.692], [10.342, 3.491, 10.31], [2.551, 9.074, 7.947]], "N": [[7.258, 9.434, 0.364], [9.892, 6.852, 1.006], [8.834, 6.663, 8.608]], "O": [[9.398, 6.733, 4.137], [4.199, 0.482, 5.354], [0.919, 4.324, 3.442], [8.178, 3.527, 8.654], [4.155, 5.818, 0.476], [7.172, 0.287, 9.029], [4.969, 10.289, 7.771], [0.412, 0.539, 5.68], [2.335, 0.608, 7.142], [3.77, 7.234, 8.747], [9.578, 1.649, 1.084], [1.092, 5.018, 8.774], [3.063, 9.343, 3.599], [7.835, 8.0, 2.646], [9.922, 9.94, 1.059], [10.026, 1.973, 3.717], [6.521, 2.767, 3.32], [1.769, 8.859, 5.68], [5.999, 2.534, 7.61], [3.505, 4.53, 8.875], [9.254, 2.293, 6.228], [5.243, 0.193, 2.572], [1.887, 1.353, 3.37], [1.143, 10.33, 9.387], [0.082, 9.941, 3.699], [9.363, 9.121, 9.51], [1.555, 6.172, 6.293], [8.206, 0.337, 3.271], [6.414, 7.987, 9.095], [1.671, 10.238, 1.143], [6.625, 5.92, 3.381], [1.102, 7.558, 9.16], [7.16, 0.563, 5.99], [6.122, 8.919, 4.151], [9.692, 5.069, 6.507], [7.14, 1.281, 1.068], [3.83, 10.066, 10.33], [4.01, 1.886, 9.198], [1.174, 2.096, 0.904], [9.558, 1.494, 9.118], [6.066, 5.338, 8.448], [9.327, 10.736, 7.235], [0.963, 3.195, 6.47], [5.705, 3.432, 0.328], [4.306, 8.294, 6.156], [3.701, 3.145, 6.239], [8.734, 4.217, 3.806], [3.541, 1.426, 1.192], [1.641, 4.74, 0.864], [1.895, 7.482, 0.83], [4.012, 5.761, 6.254], [6.888, 8.367, 6.665], [7.039, 6.274, 0.798], [5.0, 8.511, 1.528], [4.045, 3.497, 2.824], [6.822, 5.943, 6.028], [4.039, 6.322, 3.522], [1.302, 7.17, 3.692], [8.793, 9.086, 5.225], [10.41, 8.135, 6.83], [8.781, 4.105, 1.287], [1.349, 2.302, 9.041]]}}, "structure_relaxed_by_dft": {"cubic_cell_side_angstrom": 10.733, "positions_angstrom": {"Hf": [[5.277, 3.647, 9.23], [2.384, 1.083, 10.232], [2.99, 7.188, 4.962], [9.145, 0.412, 5.079], [0.505, 8.858, 10.692], [2.193, 3.129, 2.305], [0.357, 1.36, 7.547], [5.653, 9.906, 5.738], [2.438, 4.434, 7.126], [10.287, 3.727, 4.972], [5.257, 6.607, 1.859], [8.44, 5.807, 2.325], [7.946, 5.135, 7.584], [2.188, 10.726, 4.861], [0.884, 6.221, 1.992], [0.028, 6.382, 7.761], [8.653, 8.834, 7.561], [5.343, 2.148, 1.81], [7.887, 1.672, 7.716], [10.674, 8.239, 4.766], [7.476, 7.465, 4.621], [5.72, 9.721, 9.684], [8.142, 7.577, 10.483], [6.902, 9.79, 2.345], [3.618, 9.965, 1.802], [8.352, 2.506, 2.556], [8.57, 0.274, 10.604], [0.191, 0.578, 2.191], [4.218, 1.463, 7.189], [5.363, 6.971, 7.437], [2.636, 6.083, 10.016]], "La": [[5.301, 4.326, 4.696], [10.308, 3.499, 10.304], [2.576, 9.075, 7.929]], "N": [[7.238, 9.406, 0.341], [9.905, 6.818, 1.003], [8.823, 6.654, 8.578]], "O": [[9.382, 6.719, 4.125], [4.176, 0.479, 5.322], [0.922, 4.301, 3.429], [8.144, 3.517, 8.683], [4.175, 5.814, 0.485], [7.108, 0.349, 9.06], [4.958, 10.26, 7.739], [0.373, 0.469, 5.714], [2.341, 0.617, 7.115], [3.84, 7.278, 8.777], [9.538, 1.639, 1.093], [1.09, 5.024, 8.79], [3.038, 9.334, 3.578], [7.826, 7.995, 2.62], [9.902, 9.915, 1.063], [10.009, 1.948, 3.735], [6.509, 2.746, 3.346], [1.774, 8.827, 5.678], [5.997, 2.562, 7.554], [3.514, 4.545, 8.87], [9.206, 2.292, 6.214], [5.197, 0.201, 2.57], [1.87, 1.354, 3.368], [1.116, 10.368, 9.333], [0.125, 9.911, 3.69], [9.36, 9.113, 9.506], [1.54, 6.131, 6.29], [8.191, 0.318, 3.283], [6.523, 8.037, 8.987], [1.659, 10.247, 1.113], [6.623, 5.905, 3.37], [1.138, 7.558, 9.147], [7.129, 0.537, 5.992], [6.082, 8.88, 4.101], [9.689, 5.056, 6.504], [7.112, 1.212, 1.116], [3.8, 10.083, 10.295], [4.014, 1.902, 9.164], [1.139, 2.096, 0.888], [9.55, 1.494, 9.114], [6.066, 5.344, 8.443], [9.256, 10.711, 7.255], [0.949, 3.151, 6.456], [5.738, 3.391, 0.324], [4.295, 8.276, 6.141], [3.684, 3.136, 6.228], [8.727, 4.2, 3.803], [3.51, 1.475, 1.19], [1.689, 4.734, 0.861], [1.908, 7.5, 0.843], [3.995, 5.748, 6.265], [6.86, 8.344, 6.579], [7.039, 6.272, 0.797], [4.986, 8.517, 1.492], [4.047, 3.507, 2.824], [6.818, 5.922, 6.014], [4.04, 6.321, 3.514], [1.302, 7.138, 3.716], [8.785, 9.061, 5.22], [10.385, 8.143, 6.846], [8.744, 4.082, 1.285], [1.366, 2.341, 9.002]]}}, "run_times": ["melt and quench on the learned potential PET-MAD-S 1.6 (with VASP's single points, to correct its pressure), 6 runs (99 to 101 atoms): 6,794 to 8,739 s each on 4 vCPUs (AMD EPYC).", "r²SCAN+rVV10 relaxation in VASP, 6 runs (99 to 101 atoms): 507 to 7,673 s each on 16 vCPUs (AMD EPYC).", "r²SCAN response to a field in VASP, 4 runs (99 to 101 atoms): 1,934 to 3,340 s each on 16 vCPUs (AMD EPYC).", "r²SCAN+rVV10 force constants in VASP, 4 runs (99 to 101 atoms): 767 to 1,514 s each on 16 vCPUs (AMD EPYC, Intel Xeon).", "r²SCAN+rVV10 elastic constants in VASP, 6 runs (99 to 101 atoms): 1,106 to 1,808 s each on 16 vCPUs (AMD EPYC, Intel Xeon).", "HSE06 levels in VASP, 4 runs (99 to 101 atoms): 192 to 470 s each on 16 vCPUs (AMD EPYC).", "r²SCAN optical spectrum in VASP, 4 runs (99 to 101 atoms): 657 to 1,024 s each on 16 vCPUs (AMD EPYC, Intel Xeon)."]}